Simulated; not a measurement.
{"material": "amorphous Sb₂₆S₃₇Se₃₇", "nominal_atomic_percent": {"S": 37.0, "Sb": 26.0, "Se": 37.0}, "how_its_cells_were_made": "A learned potential (a NEP) cooled 6 melts of about 100 atoms (starting temperature 1200 K) at 0.7 K/ps, under 0.3 GPa, and another, PET-MAD, annealed them. VASP, in r²SCAN+rVV10 without spin, then relaxed each glass's atoms and volume at 0 K. The melts were cooled under a load, which was chosen to bring six trial glasses near their measured densities. So fast a quench leaves more disorder than a real glass has, and the composition may really crystallise or unmix.", "cell": "Number 5 of 6. One cell's values scatter about the glass's.", "atoms_in_the_cell": {"S": 37, "Sb": 26, "Se": 37}, "structure": {"method": "A learned potential's quench, last relaxed in r²SCAN+rVV10 by our DFT code.", "cubic_cell_side_angstrom": 14.196, "positions_angstrom": {"S": [[8.7, 13.85, 7.2], [6.49, 11.37, 5.33], [7.77, 12.26, 1.21], [8.97, 3.28, 9.18], [8.66, 5.29, 1.6], [11.0, 0.11, 10.37], [5.04, 5.64, 2.61], [7.26, 13.59, 10.34], [3.71, 11.95, 13.04], [11.45, 2.69, 3.63], [3.95, 8.46, 0.23], [12.59, 9.63, 12.96], [6.07, 1.36, 5.39], [2.16, 5.83, 5.9], [10.69, 7.77, 6.0], [5.17, 6.93, 11.52], [4.22, 4.26, 13.9], [10.56, 5.42, 0.83], [13.01, 13.17, 7.78], [8.05, 8.72, 13.4], [12.31, 2.34, 7.77], [11.45, 3.38, 11.83], [4.01, 3.82, 11.98], [1.55, 12.92, 9.87], [11.86, 5.33, 8.83], [2.62, 9.27, 11.06], [7.45, 4.35, 12.5], [9.68, 11.46, 12.26], [10.64, 6.94, 9.2], [14.19, 0.86, 5.07], [11.75, 12.35, 1.16], [12.98, 9.39, 8.1], [0.82, 2.73, 1.92], [2.88, 0.59, 4.47], [0.09, 9.53, 1.76], [9.98, 0.56, 13.82], [7.01, 13.02, 13.73]], "Sb": [[0.92, 8.04, 14.09], [7.31, 9.13, 4.75], [4.68, 9.65, 12.35], [10.54, 3.89, 7.31], [1.13, 13.82, 7.02], [11.55, 13.15, 12.67], [1.73, 1.14, 10.47], [9.24, 12.65, 9.3], [12.14, 2.49, 14.02], [0.21, 7.12, 7.08], [6.63, 0.66, 8.14], [1.58, 8.43, 3.42], [9.76, 13.59, 2.03], [10.89, 9.63, 11.11], [5.5, 6.44, 14.15], [2.71, 6.84, 11.57], [3.61, 6.88, 7.56], [4.04, 12.56, 10.03], [4.28, 10.56, 6.08], [11.99, 0.49, 6.16], [11.29, 10.22, 2.44], [9.52, 2.0, 11.31], [8.29, 6.18, 9.68], [1.4, 13.23, 3.11], [11.26, 10.14, 6.74], [12.18, 6.45, 2.51]], "Se": [[9.6, 7.58, 12.35], [6.68, 8.92, 2.22], [9.51, 11.44, 3.85], [8.4, 3.13, 1.88], [6.22, 3.24, 11.22], [2.16, 11.46, 0.29], [4.15, 3.72, 3.06], [0.72, 11.26, 4.85], [1.61, 1.99, 8.05], [13.5, 11.36, 11.96], [6.17, 1.0, 2.31], [1.98, 5.7, 9.41], [3.38, 11.66, 2.35], [9.27, 2.77, 4.05], [7.83, 6.2, 7.05], [10.06, 7.47, 3.89], [1.83, 3.91, 3.57], [13.61, 0.49, 13.26], [2.21, 1.53, 0.86], [13.22, 6.17, 13.3], [5.26, 4.5, 9.06], [6.39, 4.3, 7.09], [13.6, 7.83, 4.69], [8.84, 8.61, 1.32], [0.2, 4.21, 13.73], [7.44, 10.04, 8.0], [4.28, 0.75, 10.98], [1.58, 6.37, 1.75], [2.01, 8.96, 7.53], [5.14, 9.72, 8.47], [12.5, 4.52, 4.3], [4.56, 13.33, 7.56], [4.85, 8.24, 4.98], [12.55, 11.46, 4.6], [5.0, 14.02, 4.32], [8.11, 8.93, 10.0], [5.55, 0.53, 0.21]]}}, "density": {"method": "The volume that VASP's r²SCAN+rVV10 gave after the learned potential's quench.", "known_error": "It was about 4% under the measured density in 32 chalcogenide glasses and films.", "g_per_cm3": 4.22}, "thermal_conductivity": {"method": "Calculated by the harmonic theory of Allen and Feldman, in r²SCAN+rVV10 without spin, by our plane-wave PAW DFT code. That relaxed the cell's atoms again at its volume, to 0.003 eV/Å, and found its force constants by perturbation theory, at 300 eV and Γ. They were interpolated to 4×4×4 wavevectors. The long-ranged forces of the Born charges are left out in this cell, where the filled and empty levels at that k-point, which may be a defect's, lie within 0.5 eV, and the levels there are smeared by 0.05 eV. A mode's diffusivity sums its couplings to the others by the heat flux, and we gave that sum's delta function a Gaussian's standard deviation of 0.42 meV, which is four spacings of the lower half of the modes. The modes have Bose–Einstein statistics, and the structure is frozen at every temperature. Anharmonicity, the long free paths of sound waves, any electrons' heat and a film's interfaces are left out.", "known_error": "It usually reads low, and it failed its check on changes. For about 35 chalcogenide glasses and films at room temperature, it gave a median of about 0.75 of the measured value, and 0.6 to 1.15 for eight in ten. Most bulk selenides read about 0.7, as did Ge₂Sb₂Te₅, the best-measured film, while one laboratory's films and two Te-rich glasses mostly read high. It followed the changes among bulk Ge–Ga–Se glasses, but among like tellurides it did worse than assuming none. Other temperatures are unchecked, and many such glasses soften or crystallise below 600 K.", "cautions": ["Some of these results are doubtful; see the notes after them."], "at_300_k_w_per_m_k": 0.146, "along_x_y_and_z_at_300_k_w_per_m_k": [0.143, 0.143, 0.152], "by_temperature_w_per_m_k": {"100 K": 0.132, "150 K": 0.14, "200 K": 0.143, "250 K": 0.145, "300 K": 0.146, "400 K": 0.147, "500 K": 0.147, "600 K": 0.148}, "notes_on_the_results": {"cautions": ["In this cell, some interpolated modes away from Γ are imaginary, and are left out."]}}, "run_times": ["r²SCAN+rVV10 relaxation, perturbation theory and Allen–Feldman sums in our DFT code (100 atoms): 828 s on 16 vCPUs (AMD EPYC)."]}